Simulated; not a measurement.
{"formula": "CeW2Si2C", "space_group": "P4/mmm", "property": "relaxed structure and formation energy", "method": {"name": "r²SCAN", "program": "dft", "known_error": "On alloys and other crystals with few anions or none in our tests, it missed measured formation enthalpies by 0.05 eV per atom and volumes by 1.5% on average. Its competing phases and elements may have used any of our builds. Put on one zero, their energies agreed within 0.13 meV per atom in nine of ten, but about one magnetic run in fifty ended in another state."}, "notes": ["A learned potential took the relaxation's first steps, and DFT finished it. No distortion of lower symmetry was looked for, except any that an order of spins or orbitals brings, so the crystal may be unstable against one.", "The values with spin–orbit coupling rest on a further run, with no atom moved and the spins started along c. All the others leave it out.", "The hull is built from a list of measured and predicted phases of these elements, in the same method. Most of those were relaxed by a learned potential and then loosely by DFT, which in a few left the potential's cell as it was.", "In our tests the cohesive energies of 22 transition metals missed by 0.4 eV per atom on average, and a compound carries its elements' errors in proportion.", "The states at the Fermi level are averaged over about 0.1 eV.", "Our list of phases has no other structure of this formula, so none was compared.", "r²SCAN leaves the 4f electron of trivalent Ce at the Fermi level, which can make an insulator a metal. A partly filled 4f shell has several states in r²SCAN, and a calculation can end in one that is up to 0.1 eV per atom above the lowest.", "r²SCAN can give a metal moments that are too large, or that the real one lacks, and can choose the wrong order.", "The moment on Ce is the spin alone, without the orbital moment, which opposes the spin and is usually larger."], "structure": {"cell": {"a": 4.211, "c": 5.383}, "sites": [["Ce", "1a", 0, 0, 0], ["W", "2e", 0, 0.5, 0.5], ["Si", "2h", 0.5, 0.5, 0.22], ["C", "1b", 0, 0, 0.5]], "relaxed_in": "r²SCAN", "before_relaxation": {"source": "a calculated one, made by putting other elements into a structure from the Materials Project or the Crystallography Open Database and relaxing it with the learned potential PET-OMat", "space_group": "P4/mmm", "cell": {"a": 4.219, "c": 5.39}, "sites": [["Ce", "1a", 0, 0, 0], ["W", "2e", 0, 0.5, 0.5], ["Si", "2h", 0.5, 0.5, 0.2172], ["C", "1b", 0, 0, 0.5]]}}, "values": {"formation_energy_eV_per_atom": -0.446, "energy_above_hull_meV_per_atom": 0, "cohesive_energy_eV_per_atom": 6.59, "band_gap_eV": 0.0, "states_at_fermi_level_per_eV_per_atom": 0.42, "unenhanced_sommerfeld_coefficient_mJ_per_K2_per_mol_of_atoms": 0.98, "density_g_per_cm3": 10.02, "volume_Å3_per_atom": 15.91, "magnetic_order": "antiferromagnetic", "kind_of_order_is_decided_in_this_method": true, "net_moment_μB_per_formula_unit": 0.0, "formation_energy_with_spin_orbit_eV_per_atom": -0.437, "band_gap_with_spin_orbit_eV": 0.0, "states_at_fermi_level_with_spin_orbit_per_eV_per_atom": 0.45, "dimensions_of_bonding": 3, "is_polar": false, "nearest_neighbours_Å": {"W–C": 2.11, "Si–Si": 2.37, "Ce–C": 2.69}, "neighbours": {"Ce": "2 C at 2.69 Å (180° apart), 8 Si at 3.20 Å and 8 W at 3.42 Å", "W": "2 C at 2.11 Å (180° apart), 4 Si at 2.59 Å, 4 W at 2.98 Å and 4 Ce at 3.42 Å", "Si": "1 Si at 2.37 Å, 4 W at 2.59 Å and 4 Ce at 3.20 Å [1 more Si at 3.01 Å]", "C": "4 W at 2.11 Å and 2 Ce at 2.69 Å [CW₄Ce₂ octahedron]"}, "lowest_mixture_of_other_formulas": [{"formula": "Ce10Si17", "space_group": "Imm2", "share_of_atoms": 0.45, "formation_energy_eV_per_atom": -0.714, "structure_is_by_analogy": true}, {"formula": "WC", "space_group": "P-6m2", "share_of_atoms": 0.333, "formation_energy_eV_per_atom": -0.177, "structure_is_from": "the Materials Project"}, {"formula": "W2Si", "space_group": "Fddd", "share_of_atoms": 0.15, "formation_energy_eV_per_atom": -0.158, "structure_is_from": "OQMD"}, {"formula": "W", "share_of_atoms": 0.067}], "energy_above_that_mixture_meV_per_atom": -42}, "notes_on_the_results": {"notes": ["The formation energy is relative to fcc Ce, bcc W, diamond Si and graphite.", "The relaxed crystal is itself among the listed phases, one from OQMD."]}, "run_times": {"relaxation_and_ground_state": ["r²SCAN single point, 9 runs: from 7 s (6 atoms, 490 k-points, light settings) to 29 s (6 atoms, 864 k-points, spin-polarised) on 4 vCPUs (Intel Xeon), summing to 2.7 min.", "r²SCAN single point, 3 runs (12 atoms, spin-polarised): from 5 s (256 k-points, light settings) to 11 s (250 k-points, light settings) on 16 vCPUs, summing to 22 s.", "r²SCAN relaxation (6 atoms, 392 k-points, spin-polarised, 6 steps): 10 s on 16 vCPUs (Intel Xeon).", "r²SCAN single point with band energies (12 atoms, 432 k-points, bands at 115 k-points, spin-polarised): 23 s on 16 vCPUs (Intel Xeon).", "r²SCAN single point with density of states (12 atoms, 108 k-points, 864-point k-mesh for the density of states, spin-polarised): 9 s on 16 vCPUs (Intel Xeon).", "r²SCAN+SOC single point with density of states (12 atoms, 108 k-points, 864-point k-mesh for the density of states): 44 s on 16 vCPUs (Intel Xeon).", "Together these used 40 vCPU-minutes."]}}